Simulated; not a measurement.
{"step": "BN* → B* + N*", "face": "Rh(111)", "about": "Part of a survey of atoms and small clusters of C, B, Si and P, some with N or O, which a precursor or co-reactant might leave in the thermal atomic layer deposition of Rh on itself. The slab was cut from the crystal at rev-vdW-DF2's lattice (a = 3.811 Å), and is 6.6 Å thick, with its lowest 50% of atoms held. In rev-vdW-DF2's tests of this slab with Cl, CO and an adatom, a finer k-mesh than the energies' moved an energy of adsorption by up to 0.01 eV (0.6%), a wider cell (where the site was the same) by 0.04 eV (2.1%), and more held layers by 0.06 eV (3.0%), where the percentages are of those energies' mean size. The clean slab has no moment in rev-vdW-DF2, but r²SCAN+rVV10 has a magnetic state that is 3 meV an atom lower, which isn't used.", "method": "Plane-wave PAW DFT in our DFT code. rev-vdW-DF2 made the structures and vibrations, from starts that learned potentials proposed, and r²SCAN+rVV10, optB88-vdW and RPBE are single points on those structures. optB88-vdW is close kin to rev-vdW-DF2, so their agreement shows little, and RPBE has no dispersion, so it binds large fragments too weakly. A star marks what is adsorbed. Each fragment is alone in its cell on a clean face, where a film that grows is crowded and rough. Energies are electronic, with no zero-point energy unless they say so. The slab is Rh64, with its lowest 32 atoms held, in a cell of 1.01 nm² by 20 Å, with a dipole correction. Its k-mesh is 2×2 shifted for structures and 3×3 shifted for energies, which are extrapolated from a Gaussian smearing of 0.2 eV. Each energy had a search for lower electronic states. rev-vdW-DF2's also tested for a magnet, and the other methods have spin only where it found one. Wavenumbers are with the slab held still, so by the reduced mass the stretch of a bond to one of its atoms is too low, by up to about half where that atom is much the lighter. Reactants and products are each at their lowest found, and apart, from runs that aren't among those timed here. Atoms count as bonded within 1.22 times the sum of their covalent radii plus 0.1 Å, and hollows of different stacking aren't told apart.", "search": "The learned potential PET-MAD began 18 scans and 40 guesses with the bonds half made, and refined the lowest, which it also tried at 24 other places. Another learned potential climbed from 32 copies of the lowest tops. DFT tried 3 of the lowest paths, and a lower one may exist. Moves between sites and conformers are taken to be faster than the step. One calculator jumped between all these structures, which is the likely cause of any warning on its trajectory's energy.", "known_errors": ["Against 15 barriers of small molecules on Ru, Rh, Ir and NiAl, derived from measurements (three are those of functionals that match molecular beams, one of them RPBE), the mean absolute error was 0.41 eV (46% of the mean size) in rev-vdW-DF2, 0.50 (55%) in r²SCAN+rVV10, 0.35 (39%) in optB88-vdW and 0.16 (18%) in RPBE. On average rev-vdW-DF2 put the 7 from the gas 0.56 eV (77%) too low, the 5 splittings on the surface 0.29 eV (31%) too low and the 3 recombinations 0.28 eV (22%) too high. In rev-vdW-DF2, 29 differences between them of over 0.2 eV (0.87 on average) were 58% off, and 86% had the right sign. So rev-vdW-DF2 missed our pass mark (0.2 eV and 25%, with differences under 50% off and 85% right in sign). RPBE met it. Trends between faces are barely tested. No measured case had a halogen, a precursor or a large ligand, or was on Mo or a silicide.", "No measured case had B, Si, P, a bare cluster or a C–C scission, and the error in an energy of formation grows with each atom.", "A random 162 steps were searched again on PET-MAD alone, about three times as hard and from another seed. In rev-vdW-DF2 its top was over 0.1 eV lower (about 14% of a typical barrier) in 24, and that much higher in 11. Only 10 of the lower ones were converged saddles that lead to the products, and those were at most 0.5 eV lower.", "As a test of the program alone, VASP made r²SCAN+rVV10 single points on the same structures for 1099 steps of smaller fragments without spin. Its barriers differed from our DFT code's by a mean 0.004 eV (0.6% of their mean size), and by at most 0.03."], "outcome": "The top is a saddle that was converged on DFT's forces, with a negative curvature along its mode. DFT relaxations from its two sides gave the structures before and after it. Those could stop at 0.05 eV/Å, so either may be a shelf and no true minimum.", "top_above_the_reactants_eV": {"rev-vdW-DF2": 1.15, "r²SCAN+rVV10": 1.18, "optB88-vdW": 1.19, "RPBE": 1.17, "range": "0.04 eV, 3% of their mean size (0.04 eV without RPBE)"}, "reaction_energy_eV": {"rev-vdW-DF2": -0.24, "r²SCAN+rVV10": -0.35, "optB88-vdW": -0.2, "RPBE": -0.18, "range": "0.17 eV, 70% of their mean size (0.15 eV without RPBE)", "signs": "agree"}, "rates": {"about": "By transition-state theory, at kT/h over the highest in free energy of the top and the two sides, with no tunnelling, diffusion or count of equivalent paths. Where two fragments meet, a constant is per site, and is to be multiplied by both coverages. The adsorbate's atoms vibrate harmonically on a rigid slab, with imaginary modes and those under 50 cm⁻¹ raised to that, which understates the entropy of what is loosely bound.", "°C": [200, 300, 400], "forward": {"rev-vdW-DF2_zero_point_change_to_the_top_eV": -0.04, "rev-vdW-DF2_prefactor_over_the_top_at_300_°C_per_s": "5.4e+12", "log10_rate_constant_per_s": {"rev-vdW-DF2": [0.8, 2.9, 4.4], "r²SCAN+rVV10": [0.6, 2.7, 4.2], "optB88-vdW": [0.5, 2.6, 4.2], "RPBE": [0.7, 2.8, 4.3], "range": [0.3, 0.3, 0.2], "range_without_RPBE": [0.3, 0.3, 0.2]}}, "backward": {"rev-vdW-DF2_zero_point_change_to_the_top_eV": -0.04, "rev-vdW-DF2_prefactor_over_the_top_at_300_°C_per_s": "1.0e+13", "log10_rate_constant_per_s": {"rev-vdW-DF2": [-1.5, 1.1, 2.9], "r²SCAN+rVV10": [-2.9, -0.1, 1.9], "optB88-vdW": [-1.4, 1.2, 3.0], "RPBE": [-1.0, 1.5, 3.2], "range": [1.9, 1.6, 1.3], "range_without_RPBE": [1.5, 1.3, 1.1]}}}, "in_rev-vdW-DF2": {"apart": {"BN*": "B to 3 Rh; N to 3 Rh", "B*": "B to 3 Rh", "N*": "N to 3 Rh"}, "along_the_path": {"before": {"eV_against_the_top_on_the_structures_mesh": -1.0, "parting_B1–N2_Å": 1.41, "bonded": "B to 3 Rh; N to 3 Rh"}, "top": {"eV_against_the_top_on_the_structures_mesh": 0.0, "parting_B1–N2_Å": 2.08, "bonded": "B to 3 Rh; N to 3 Rh"}, "after": {"eV_against_the_top_on_the_structures_mesh": -1.11, "parting_B1–N2_Å": 3.01, "bonded": "B to 3 Rh; N to 3 Rh"}}, "at_the_top": {"bonds_to_the_slab_Å": {"B1–Rh(s)": [1.89, 1.95, 2.49], "N2–Rh(s)": [1.91, 1.92, 2.01]}, "bader_charge_e": -0.24, "bader_charges_e": {"B1": 0.47, "N2": -0.71}, "work_function_eV": {"clean": 5.43, "with_it": 5.51}, "d_band_centre_of_the_bonded_atoms_when_clean_eV": -1.77, "largest_move_of_a_slab_atom_Å": 0.16, "wavenumbers_cm-1": "344i 337 396 488 546 577", "structure_Å": "B1 0.00 0.00 1.31; N2 2.02 -0.49 1.21; Rh(s) 0.60 -1.41 0.11; Rh(s) -0.85 1.16 0.08; Rh(s) 1.91 1.08 0.13; Rh(s) 3.32 -1.32 0.10"}}, "run_times": ["a search for a fragment's poses with the learned potential PET-MAD (66 atoms): 124 s on 16 vCPUs (Intel Xeon).", "a search for a step's saddles with the learned potential PET-MAD (66 atoms): 656 s on 16 vCPUs (Intel Xeon).", "rev-vdW-DF2 search for a saddle and its ends in our DFT code, with the learned potential PET-MAD choosing the steps, 2 runs (66 atoms): 343 to 662 s each on 16 vCPUs (AMD EPYC, Intel Xeon).", "rev-vdW-DF2 relaxation of a slab in our DFT code (64 atoms): 27 s on 16 vCPUs (AMD EPYC).", "rev-vdW-DF2 single point on a slab in our DFT code, with a search for lower electronic states, 3 runs (64 to 66 atoms): 15 to 625 s each on 16 vCPUs (AMD EPYC, Intel Xeon).", "r²SCAN+rVV10 single point on a slab in our DFT code, with a search for lower electronic states, 2 runs (64 to 66 atoms): 103 to 105 s each on 16 vCPUs (AMD EPYC).", "optB88-vdW single point on a slab in our DFT code, with a search for lower electronic states, 2 runs (64 to 66 atoms): 34 to 88 s each on 16 vCPUs (AMD EPYC, Intel Xeon).", "RPBE single point on a slab in our DFT code, with a search for lower electronic states, 2 runs (64 to 66 atoms): 25 to 28 s each on 16 vCPUs (AMD EPYC).", "searches for saddles and their ends with a learned potential, and not DFT (66 atoms): 20 s on one shared H100.", "rev-vdW-DF2 force constants of an adsorbate by finite differences in our DFT code (66 atoms): 313 s on 16 vCPUs (Intel Xeon)."]}